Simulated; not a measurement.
{"formula": "GaSiO3", "space_group": "P-31m", "property": "relaxed structure and formation energy", "method": {"name": "r²SCAN", "program": "our DFT code", "known_error": "On oxides and halides in our tests, it missed measured formation enthalpies by 0.07 eV per atom and volumes by 1% on average. Its competing phases and elements may have used one too. Put on one zero, their energies agreed within 0.13 meV per atom in nine of ten, but about one magnetic run in fifty ended in another state."}, "notes": ["A learned potential took the relaxation's first steps, and DFT finished it. No distortion of lower symmetry was looked for, except any that an order of spins or orbitals brings, so the crystal may be unstable against one.", "The hull is built from a list of measured and predicted phases of these elements, in the same method. Most of those were relaxed by a learned potential and then loosely by DFT, which in a few left the potential's cell as it was.", "The formation energy is relative to α-Ga, diamond Si and O₂ molecules.", "Our list of phases has no other structure of this formula, so none was compared.", "The gap in r²SCAN is typically 20 to 30% too narrow, by our tests."], "values": {"formation_energy_eV_per_atom": -2.461, "energy_above_hull_meV_per_atom": 59, "cohesive_energy_eV_per_atom": 5.67, "band_gap_eV": 4.58, "gap_is_direct": true, "least_direct_gap_eV": 4.58, "density_g_per_cm3": 4.24, "volume_Å3_per_atom": 11.42, "magnetic_order": "none", "dimensions_of_bonding": 3, "is_polar": false, "nearest_neighbours_Å": {"Si–O": 1.77, "Ga–O": 1.91}, "neighbours": {"Ga": "3 O at 1.91 Å and 1 Ga at 2.39 Å [GaO₃, with angles of 101°]", "Si": "6 O at 1.77 Å [SiO₆ octahedron, angles 82 to 93°]", "O": "2 Si at 1.77 Å and 1 Ga at 1.91 Å"}, "shortest_distances_of_other_pairs_Å": {"Si–Si": 2.69, "Ga–Si": 3.26}, "lowest_mixture_of_other_formulas": [{"formula": "SiO2", "space_group": "P3_221", "share_of_atoms": 0.6, "formation_energy_eV_per_atom": -3.021, "structure_is_from": "the Materials Project"}, {"formula": "GaO", "space_group": "Pbca", "share_of_atoms": 0.4, "formation_energy_eV_per_atom": -1.769, "structure_is_from": "our own calculations"}], "energy_above_that_mixture_meV_per_atom": 59}, "structure": {"cell": {"a": 4.656, "c": 6.083}, "sites": [["Ga", "2e", 0, 0, 0.3036], ["Si", "2c", "1/3", "2/3", 0], ["O", "6k", 0.3648, 0, 0.16]], "relaxed_in": "r²SCAN", "before_relaxation": {"source": "a calculated one from the Alexandria database", "space_group": "P-31m", "cell": {"a": 4.715, "c": 6.134}, "sites": [["Ga", "2e", 0, 0, 0.3032], ["Si", "2c", "1/3", "2/3", 0], ["O", "6k", 0.3662, 0, 0.1605]]}}, "repeats": [{"of": "relaxation and ground state", "report": ["VASP relaxed GaSiO₃ again in r²SCAN, from our DFT code's structure but with its own starting spins, with VASP's own PAW files and energies of the elements. Our DFT code's values are in brackets.", "It has space group P-31m, with a = 4.660 Å (4.656 Å), c = 6.086 Å (6.083 Å), and no atom shifted by more than 0.003 Å within the cell.", "Formation energy: −2.450 eV per atom (−2.461).", "Volume: 11.45 Å³ per atom (11.42).", "Gap: 4.53 eV (4.58)."], "run_times": {"this_calculation": ["The learned potential PET-OMat, finite-difference Hessian to precondition DFT's relaxation (10 atoms): 14 s on 4 vCPUs (Intel Xeon)."]}}], "notes_on_the_results": {"notes": ["No moments survive from a start with parallel spins.", "The band gap is direct, at A."]}, "run_times": {"relaxation_and_ground_state": ["The learned potential PET-MAD, first guess at the structure, which DFT may not use (10 atoms): 14 s on 4 vCPUs (AMD EPYC).", "Our DFT code, r²SCAN single point, 2 runs (10 atoms): 8 s (81 k-points, spin-polarised) and 13 s (384 k-points) on 4 vCPUs (Intel Xeon).", "Our DFT code, r²SCAN relaxation (10 atoms, 81 k-points, 5 steps): 8 s on 4 vCPUs (Intel Xeon Platinum 8488C).", "Our DFT code, r²SCAN single point with band energies (10 atoms, 81 k-points, bands at 87 k-points): 3 s on 16 vCPUs (AMD EPYC).", "Our DFT code, r²SCAN single point with band energies (10 atoms, 81 k-points, bands at 11 k-points): 3 s on 4 vCPUs (AMD EPYC 9R45).", "Together these used 3.9 vCPU-minutes."]}}